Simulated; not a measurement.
{"material": "amorphous B₇₉H₁₄C₇ at 1.928 g/cm³", "family": "covalent amorphous films", "design": {"base": "B", "second": "H", "second_percent": 14, "third": "C", "third_percent": 7, "fourth": null, "fourth_percent": 0, "packing": 82}, "nominal_atomic_percent": {"B": 79.0, "C": 7.0, "H": 14.0}, "method": "One cell of this glass, which learned potentials quenched from the melt and DFT then relaxed. One cell's values scatter about the glass's. Springs hindered gas molecules from forming while it was hot, and where there is Si they also hinder any O from bonding to C or H. The density is an input. So fast a quench leaves far more dangling bonds than a real film has, and the composition may really crystallise or unmix. VASP then calculated the cells in r²SCAN+rVV10 at one k-point, without spin. A cell counts as relaxed if no force is over 0.15 eV/Å. A learned potential proposes how the ions follow a strain or a field, and directions in which it slides are pinned. That can leave one cell's modulus a fifth too high. The moduli are Voigt's averages, an upper bound. Neighbours are counted within 0.4 Å of the sum of their covalent radii but not across four-membered rings, and their means are over the atoms other than hydrogen. The mean bond length averages each kind of bond's median, and leaves out bonds to hydrogen. The formation energy is from the elements' crystals and molecules, whose runs had their own cutoff and k-meshes, with no correction. The electrons' responses are plain r²SCAN's. The spectrum is of independent electrons on a finer mesh, with the empty bands raised by HSE06's shift. The index is at 633 nm, from ε∞ in a finite field, with that spectrum's dispersion. A defect's absorption can pull a cell's index below √ε∞.", "check_against_measurements": {"summary": "Against measurements on deposited films, at their measured densities, this method's mean error, and its root-mean-square error in a change, were: Young's modulus 15% high and 31% (9 cases, and 4 with no value); index 31% high and 76% (10 cases, and 7 with no value); dielectric constant κ 4% low and 23% (13 cases, and 1 with no value). Over amorphous materials of all sorts, they were 1% high and 2% for 50 bond lengths, and 1% high and 13% for 53 coordination numbers. The index did no better than predicting no change. No formation energy or thermal conductivity was compared.", "properties": {"Young's modulus": {"bar": "missed, with an error in a change of 31%, against a bar of 22% and 143% for predicting no change", "least_change_taken_as_resolved": "37%"}, "dielectric constant κ": {"bar": "missed, with an error in a change of 23%, against a bar of 15% and 40% for predicting no change", "least_change_taken_as_resolved": "27%"}, "mean bond length": {"bar": "missed, with an error in a change of 2.7% among films, against a bar of 2% and 22% for predicting no change", "least_change_taken_as_resolved": "4%"}, "mean coordination number": {"bar": "missed, with an error in a change of 13% (15% among films), against a bar of 10% and 69% for predicting no change", "least_change_taken_as_resolved": "17%"}}, "failed": {"refractive index": "an error in a change of 76%, against a bar of 3.5% and 18% for predicting no change"}}, "atoms_in_the_cell": {"B": 87, "C": 8, "H": 15}, "density_g_per_cm3": 1.928, "youngs_modulus_gpa": 230.564, "mean_coordination": 5.789, "mean_bond_length_angstrom": 1.771, "formation_energy_ev_per_atom": 0.202, "pressure_gpa": -1.028, "bulk_modulus_gpa": 114.018, "shear_modulus_gpa": 99.127, "electronic_dielectric_constant": 8.644, "hse06_gap_between_levels_at_gamma_ev": 1.439, "failures": [], "structure_from_the_learned_potential": {"cubic_cell_side_angstrom": 9.676, "positions_angstrom": {"B": [[2.061, 2.042, 2.47], [1.404, 4.827, 5.545], [7.433, 5.46, 3.573], [5.926, 5.314, 4.628], [6.173, 3.845, 8.647], [7.637, 8.264, 1.174], [1.025, 3.475, 7.854], [0.158, 8.992, 9.166], [2.307, 3.262, 5.705], [5.187, 1.837, 0.579], [8.809, 3.823, 6.855], [8.74, 3.304, 2.038], [7.087, 3.886, 4.291], [0.475, 2.602, 3.101], [7.835, 2.363, 6.827], [1.546, 6.787, 8.405], [2.316, 0.386, 1.745], [1.045, 1.234, 7.277], [0.481, 4.972, 7.084], [6.452, 2.339, 7.789], [0.058, 2.211, 4.662], [0.235, 0.64, 5.649], [8.368, 5.349, 7.6], [2.08, 3.743, 2.566], [7.286, 4.022, 2.57], [8.304, 3.2, 5.274], [2.476, 3.075, 0.99], [0.978, 8.916, 3.857], [0.68, 1.121, 2.061], [8.896, 6.757, 1.278], [8.418, 9.212, 8.077], [3.608, 2.611, 7.948], [8.16, 2.769, 0.573], [9.151, 1.421, 0.897], [8.704, 5.594, 9.537], [9.254, 2.353, 7.732], [0.16, 7.911, 7.899], [6.089, 7.915, 6.402], [9.192, 5.931, 2.802], [8.486, 9.613, 0.269], [8.861, 6.192, 4.439], [2.741, 0.591, 0.08], [8.463, 7.325, 7.062], [4.894, 4.439, 6.056], [0.63, 5.341, 3.982], [5.104, 3.347, 7.336], [2.482, 8.903, 3.016], [5.934, 3.099, 3.151], [9.409, 4.686, 5.374], [3.078, 6.245, 8.314], [9.612, 6.29, 8.113], [1.24, 1.754, 0.389], [3.743, 3.517, 4.666], [5.433, 3.765, 4.604], [0.912, 9.102, 2.194], [6.944, 6.404, 7.282], [9.436, 4.204, 0.601], [6.774, 8.044, 7.958], [7.151, 6.273, 0.632], [3.05, 4.879, 5.671], [9.019, 7.63, 5.412], [5.628, 4.234, 1.821], [3.839, 2.861, 0.087], [9.588, 2.655, 9.307], [6.952, 9.316, 9.173], [7.091, 5.222, 8.7], [1.568, 4.592, 1.149], [1.607, 1.731, 5.629], [2.938, 1.976, 4.562], [5.684, 6.188, 6.046], [1.25, 3.545, 9.564], [4.924, 1.542, 7.459], [4.104, 5.868, 6.777], [6.656, 2.523, 9.574], [4.475, 4.161, 8.758], [4.116, 1.298, 9.031], [9.505, 8.35, 1.095], [5.93, 1.036, 8.9], [1.371, 0.415, 8.757], [0.396, 4.296, 2.448], [8.337, 1.439, 5.399], [4.642, 4.503, 3.3], [2.893, 0.809, 3.44], [0.386, 7.188, 9.559], [5.916, 6.454, 8.791], [8.832, 0.877, 7.042], [6.229, 7.824, 0.064]], "C": [[4.412, 5.781, 8.498], [2.275, 5.616, 4.3], [4.504, 7.354, 6.153], [0.176, 8.831, 5.033], [3.085, 4.568, 3.495], [5.327, 3.529, 0.425], [2.139, 2.581, 7.131], [6.628, 5.46, 1.917]], "H": [[6.627, 8.427, 5.468], [2.421, 9.314, 8.889], [4.22, 8.013, 6.981], [6.272, 6.24, 2.656], [3.165, 7.936, 3.046], [2.519, 6.666, 4.255], [2.009, 5.685, 1.05], [4.075, 7.681, 5.213], [7.198, 8.519, 2.256], [5.18, 8.132, 0.552], [5.095, 1.294, 1.618], [1.442, 7.837, 7.466], [7.558, 0.859, 4.709], [5.806, 1.933, 3.083], [4.759, 0.881, 6.473]]}}, "structure_relaxed_by_dft": {"cubic_cell_side_angstrom": 9.676, "positions_angstrom": {"B": [[2.016, 2.025, 2.24], [1.373, 4.866, 5.507], [7.421, 5.437, 3.554], [5.929, 5.327, 4.638], [6.166, 3.849, 8.599], [7.567, 8.325, 1.162], [0.929, 3.466, 7.826], [0.133, 9.042, 9.259], [2.291, 3.252, 5.766], [5.209, 1.826, 0.567], [8.875, 3.797, 6.874], [8.729, 3.23, 1.95], [7.094, 3.886, 4.31], [0.485, 2.59, 3.063], [7.835, 2.376, 6.813], [1.55, 6.911, 8.436], [2.37, 0.28, 1.731], [1.063, 1.2, 7.317], [0.431, 5.03, 7.113], [6.437, 2.333, 7.739], [0.104, 2.154, 4.656], [0.249, 0.631, 5.646], [8.399, 5.418, 7.621], [2.084, 3.734, 2.504], [7.322, 3.958, 2.561], [8.319, 3.227, 5.313], [2.511, 3.13, 0.951], [1.226, 8.766, 4.003], [0.646, 1.072, 2.09], [8.825, 6.762, 1.247], [8.409, 9.248, 8.112], [3.601, 2.627, 7.976], [8.196, 2.677, 0.394], [9.129, 1.43, 1.002], [8.679, 5.575, 9.533], [9.205, 2.333, 7.796], [0.063, 7.97, 8.006], [6.079, 7.946, 6.414], [9.175, 5.932, 2.764], [8.444, 9.653, 0.332], [8.842, 6.227, 4.39], [2.802, 0.512, 0.081], [8.453, 7.334, 7.062], [4.834, 4.467, 6.057], [0.627, 5.346, 3.934], [5.08, 3.342, 7.303], [2.569, 8.864, 3.036], [5.943, 3.06, 3.178], [9.414, 4.786, 5.363], [3.073, 6.313, 8.356], [9.626, 6.322, 8.178], [1.36, 1.732, 0.481], [3.742, 3.51, 4.681], [5.423, 3.775, 4.626], [0.921, 9.04, 2.294], [6.933, 6.431, 7.292], [9.459, 4.223, 0.58], [6.756, 8.07, 7.955], [7.143, 6.234, 0.599], [3.021, 4.886, 5.709], [8.969, 7.6, 5.425], [5.662, 4.176, 1.813], [3.874, 2.876, 0.09], [0.027, 2.692, 9.313], [6.927, 9.294, 9.195], [7.085, 5.216, 8.647], [1.605, 4.622, 1.128], [1.625, 1.731, 5.632], [2.974, 1.939, 4.631], [5.657, 6.218, 6.045], [1.279, 3.614, 9.522], [4.89, 1.545, 7.437], [4.055, 5.891, 6.782], [6.653, 2.5, 9.504], [4.469, 4.158, 8.741], [4.113, 1.279, 9.034], [9.456, 8.335, 1.185], [5.905, 1.012, 8.872], [1.379, 0.4, 8.8], [0.377, 4.273, 2.372], [8.354, 1.451, 5.4], [4.624, 4.507, 3.301], [2.899, 0.904, 3.306], [0.373, 7.231, 9.587], [5.903, 6.443, 8.813], [8.846, 0.883, 7.048], [6.176, 7.808, 0.08]], "C": [[4.386, 5.795, 8.542], [2.295, 5.583, 4.267], [4.462, 7.355, 6.133], [0.246, 8.784, 5.031], [3.074, 4.516, 3.456], [5.375, 3.499, 0.397], [2.11, 2.598, 7.186], [6.65, 5.39, 1.899]], "H": [[6.601, 8.474, 5.47], [2.379, 9.259, 8.947], [4.203, 8.063, 6.933], [6.356, 6.171, 2.708], [3.374, 7.98, 2.974], [2.592, 6.624, 4.208], [2.045, 5.72, 1.046], [4.046, 7.673, 5.182], [7.083, 8.571, 2.231], [5.107, 8.074, 0.556], [5.164, 1.294, 1.613], [1.343, 7.936, 7.499], [7.575, 0.904, 4.679], [5.792, 1.895, 3.157], [4.696, 0.887, 6.443]]}}, "run_times": ["melt and quenches on learned NEPs in LAMMPS, and an anneal on PET-MAD-S 1.6, 6 runs (110 to 114 atoms): 3,491 to 8,205 s each on 4 vCPUs (AMD EPYC, Intel Xeon).", "r²SCAN+rVV10 relaxation in VASP, 6 runs (110 to 114 atoms): 528 to 1,628 s each on 16 vCPUs (AMD EPYC, Intel Xeon).", "r²SCAN response to a field in VASP, 4 runs (110 to 114 atoms): 520 to 1,896 s each on 16 vCPUs (AMD EPYC, Intel Xeon).", "r²SCAN+rVV10 force constants in VASP, 3 runs (110 to 114 atoms): 447 to 524 s each on 16 vCPUs (AMD EPYC, Intel Xeon).", "r²SCAN+rVV10 elastic constants in VASP, 5 runs (110 to 114 atoms): 526 to 1,509 s each on 16 vCPUs (AMD EPYC, Intel Xeon).", "HSE06 levels in VASP, 4 runs (110 to 114 atoms): 58 to 161 s each on 16 vCPUs (AMD EPYC).", "r²SCAN optical spectrum in VASP, 4 runs (110 to 114 atoms): 211 to 456 s each on 16 vCPUs (AMD EPYC, Intel Xeon).", "a step, with no result: 3,295 s on 16 vCPUs (AMD EPYC).", "r²SCAN+rVV10 elastic constants in VASP, with no result: 338 s on 16 vCPUs (AMD EPYC)."]}